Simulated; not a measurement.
{"formula": "MnRh4In3", "space_group": "P4/mmm", "property": "magnetic moments under pressure", "method": {"name": "r²SCAN, from cells of slightly less and more volume with the shape and atoms relaxed, at 0 K", "program": "dft", "known_error": "In our tests of r²SCAN on three strongly magnetic metals, the net moment's fall with pressure was within 12% of the measured one in two of them, but three times too small in YFe₂, and in 29 crystals whose d ln m/d ln V was 1 or more, another meta-GGA found no magnetic order in half, and typically differed by a factor of two in the rest."}, "notes": ["The remaining notes are on the crystal's structure and ground state.", "r²SCAN can give a metal moments that are too large, or that the real one lacks, and can choose the wrong order."], "values": {"log_moment_slope_with_log_volume": 0.22, "hydrostatic_bulk_modulus_GPa": 173}, "structure": {"cell": {"a": 4.474, "c": 6.338}, "sites": [["Mn", "1a", 0, 0, 0], ["Rh", "4i", 0, 0.5, 0.2471], ["In", "1b", 0, 0, 0.5], ["In", "1c", 0.5, 0.5, 0], ["In", "1d", 0.5, 0.5, 0.5]], "relaxed_in": "r²SCAN", "starting_structure": "a calculated one from the Alexandria database"}, "ground_state": {"method": "r²SCAN", "program": "dft", "energy_above_hull_meV_per_atom": 0, "magnetic_order": "ferromagnetic"}, "notes_on_the_results": {"notes": ["With 2% less and more volume (steps of 0.02 in ln V), and the shape and atoms relaxed, in the same magnetic order, the pressure changes by +3.63 and −3.28 GPa, which is a bulk modulus of 173 GPa. Each 1% of volume changes a by 0.33% and c by 0.33%.", "The integral of the spin density's size, which is 0.65 μB per atom, changes by −0.45% when squeezed and by +0.42% when stretched, so d ln m/d ln V is 0.22. The net moment changes by −0.016 and +0.015 μB per formula unit."]}, "run_times": {"this_property": ["r²SCAN relaxation in a fixed cell, 5 runs (8 atoms, 720 k-points, spin-polarised): from 9 s (1 step) to 50 s (3 steps) on 16 vCPUs, summing to 1.7 min."]}}